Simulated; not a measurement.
{"formula": "LiEu2Fe2N3", "space_group": "C2/c", "property": "Bader charges", "method": {"name": "r²SCAN, with Bader's analysis of the density", "program": "our DFT code", "known_error": "In our tests on over 100 crystals, our DFT code's and VASP's mean charges of an element differed by 0.01 e in the median, and by about 0.3 e at most, in perchlorates, where our DFT code's match a calculation with all the electrons."}, "notes": ["Sites are numbered by element in the order of the structure's list, and are given only where an element's atoms differ by 0.05 e or more.", "A range is over the atoms of one site, which the magnetic order or its distortion makes unlike.", "A Bader charge is not an oxidation state: in a salt it's usually smaller, and in an alloy it also counts how the atoms share the space.", "Our own script averages the atoms' charges, and gives any maximum of the density on a bond between two like atoms of a non-metal or metalloid to those atoms.", "Electrons between the atoms, as in an electride, count as an atom's unless the density has a maximum there.", "The remaining notes are on the crystal's structure and ground state.", "r²SCAN can make the volume of a compound of divalent Eu 5% too small. It also binds trivalent Eu too weakly, by about 0.6 eV for each Eu atom beyond its usual error, in our test against measurement.", "r²SCAN can give a metal moments that are too large, or that the real one lacks, and can choose the wrong order."], "caution": "The crystal's structure or ground state is in some doubt; see the notes after the results.", "values": {"mean_charges_e": {"Li": 0.84, "Eu": 1.44, "Fe": 0.57, "N": -1.62}, "charges_of_unlike_sites_e": {"Fe": {"from": 0.53, "to": 0.61}, "N1": -1.58, "N2": -1.64}, "mean_basin_volumes_Å3": {"Li": 3.3, "Eu": 18.9, "Fe": 14.9, "N": 14.4}}, "structure": {"cell": {"a": 6.435, "b": 11.075, "c": 6.419, "beta": 93.31}, "sites": [["Li", "4e", 0, 0.1871, 0.25], ["Eu", "8f", 0.2436, 0.0672, 0.9041], ["Fe", "8f", 0.1277, 0.2972, 0.6069], ["N", "4e", 0, 0.5794, 0.25], ["N", "8f", 0.1388, 0.1343, 0.523]], "relaxed_in": "r²SCAN", "starting_structure": "a guess, made by putting other elements into another crystal's structure, and relaxing or resizing it with learned potentials"}, "ground_state": {"method": "r²SCAN", "program": "our DFT code", "energy_above_hull_meV_per_atom": 0, "magnetic_order": "ferrimagnetic", "kind_of_order_is_decided_in_this_method": false}, "notes_on_the_results": {"notes": ["The remaining notes are on the crystal's structure and ground state.", "The magnetic order is undecided, since the lowest states are too close to rank with confidence.", "In its magnetic order, a distortion shifts atoms by up to 0.02 Å, which is averaged out in the structure that is given.", "r²SCAN puts europium's filled 4f states too high, which often closes a gap, and then makes its magnetic order unreliable. In that functional the crystal's electrons nearly fill whole bands, so the real one may well be a semiconductor."]}, "run_times": {"this_property": ["Our DFT code, r²SCAN single point with Bader charges (16 atoms, 384 k-points, spin-polarised): 6.1 min on 16 vCPUs (Intel Xeon)."]}}